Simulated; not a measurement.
{"formula": "La2ZnTiO6", "space_group": "P2_1/c", "property": "point defect", "of": {"defect": "Zn on La's site"}, "method": {"name": "r²SCAN supercell at one k-point, searched from several starting structures in PBEsol, relaxed in VASP, given its energies by single points in our DFT code, corrected for its size, and set against HSE06's band edges", "program": "VASP 6.6.1 for the supercells' structures, with our DFT code for their energies, our DFT code for the band edges and the permittivity, and pydefect 0.10.1 for the correction", "known_error": "This sort of defect wasn't checked systematically, but donors' levels deeper than 0.1 eV were 0.4 eV from measured ones on average, and anion vacancies' 0.6 eV; formation energies were 0.5 eV off for Schottky and Frenkel pairs, nearly all in halides, and a like calculation of neutral oxygen vacancies was 0.8 eV off. All those tests but the oxygen vacancies' had VASP's energies for the supercells, and not our DFT code's. The cells weren't relaxed again in our DFT code, which would usually change the energies only slightly."}, "notes": ["Charges from +1 to −1 were calculated, in a supercell of 80 atoms whose images lie 11.1 Å apart. There, at one mean-value k-point, away from Γ, VASP relaxed nine defect structures with PBEsol, and then, with r²SCAN, the best at each charge that the defect held. A relaxation stops, often at its first step in the second functional, once it is predicted to gain under 4 meV more in the first or 8 meV in the second, and that gain is counted. One that runs out of steps may have up to 50 meV left. The size correction (after Kumagai and Oba) uses a static permittivity of 37 to 40 by axis.", "This Zn has no valence electron left to give once the defect's charge is −1, so at +1 the further holes are on the host's atoms. Only the nearest neighbours are listed, so longer bonds may be left out. In such a compound of Ti, HSE06's gap may be too wide as well as too narrow, and the levels' depths err with it. The edges' error also passes into the formation energies of charged states, and of those with a shallow or localised carrier.", "The remaining notes are on the crystal's structure and ground state.", "In a wide-gap oxide of Ti, V, Nb, Ta, Mo or W, the gap in r²SCAN is typically 0 to 15% below the measured edge of absorption, by our tests."], "values": {"host_band_gap_eV": 4.69, "stable_charges": [1, -1], "transition_levels": [{"charges": "+1/-1", "above_valence_band_eV": 0.62, "below_conduction_band_eV": 4.07}], "formation_energy_with_fermi_level_at_valence_band_top_eV": {"+1": null, "-1": 3.18}, "formation_energy_with_fermi_level_in_mid_gap_eV": 0.84, "growth_for_these_energies": {"favours_the_defect": "most", "chemical_potentials_from_elements_at_0_K_eV": {"Zn": -2.17, "La": -7.78}, "in_equilibrium_with": ["O₂ gas at 1000 K and 1 bar", "solid ZnO from the Materials Project", "solid La₂Ti₂O₇ from the Materials Project"]}, "opposite_growth": {"chemical_potentials_from_elements_at_0_K_eV": {"Zn": 0.0, "La": -4.26}, "in_equilibrium_with": ["elemental Zn", "solid La₂TiO₅ from the Materials Project", "solid La₂O₃ from the Materials Project"], "adds_to_formation_energy_eV": 1.35}}, "structure": {"cell": {"a": 5.568, "b": 5.629, "c": 9.651, "beta": 125.17}, "sites": [["La", "4e", 0.2572, 0.0387, 0.7492], ["Zn", "2a", 0, 0, 0], ["Ti", "2d", 0.5, 0, 0.5], ["O", "4e", 0.1773, 0.0205, 0.2588], ["O", "4e", 0.2628, 0.7023, 0.0421], ["O", "4e", 0.3433, 0.2192, 0.0446]], "relaxed_in": "r²SCAN", "starting_structure": "a measured one from the Crystallography Open Database"}, "ground_state": {"method": "r²SCAN", "program": "our DFT code", "energy_above_hull_meV_per_atom": 0, "magnetic_order": "none"}, "notes_on_the_results": {"notes": ["Aligned by the mean electrostatic potential, HSE06's valence-band top lies 0.79 eV below r²SCAN's, and its conduction-band bottom 0.55 eV above r²SCAN's, whose gap is 3.35 eV with the supercell's settings. Unless it is said below, a deep level stays put while those edges move, so its depth changes by that edge's shift.", "The formation energies and levels are from single points in our DFT code with r²SCAN, at the same k-point, on the structures that VASP relaxed: the perfect cell's and the defect's at charges of +1 and −1, and also as the trapped hole distorts it. The elements' energies are our DFT code's too, as the chemical potentials are. The structures, the spins, the orbitals that decide which states count and the relaxation that follows a capture are VASP's. So are r²SCAN's own gap and band edges above.", "The level (+1/−1) takes more than one electron at once (negative U), and there the charge 0 lies 0.25 eV higher with its hole self-trapped (and its self-interaction taken out).", "At a charge of −1, it has 4 O at 1.95 to 2.24 Å, where La had 8 O at 2.40 to 2.80 Å (of which 5 O are now 3.26 to 3.59 Å away), and lies 0.9 Å off the site. At a charge of +1, it has 5 O at 1.95 to 2.85 Å, where La had 8 O at 2.40 to 2.80 Å (of which 4 O are now 3.40 to 3.74 Å away), and lies 0.9 Å off the site, and one O atom has moved 1.3 Å towards the defect's site, and two O have formed a bond of 1.50 Å.", "The following capture's numbers are only for information, and aren't settled, since one of its two states is never stable. At a charge of 0 the defect can capture an electron from the conduction-band bottom, which frees 4.31 eV. The atoms then move, by 1.7 amu^½ Å in mass-weighted distance, and give 0.72 eV to phonons, so the emission peaks at 3.60 eV. Of that relaxation, 0.28 eV is the correction for the cell's size, mostly for the ions' polarisation beyond it. The motion and its forces are only those within the cell. By the forces that set off that motion, the phonons' mean energy is 64 meV, and so the Huang–Rhys factor is 11. That makes the band 0.50 eV wide at half its height in the cold, and 0.55 eV at 300 K. The two states' parabolas cross 4.5 eV up, which is the classical barrier to capture without light. Any error in HSE06's gap passes into these energies. This capture is at the level (0/−1), 0.37 eV above the valence-band top and 4.31 eV below the conduction-band bottom. That isn't among the levels above, since the state at a charge of 0 misses being stable by 0.25 eV where it comes nearest. In that state the hole traps itself. 29% of its orbital is on one Zn, with 48% in all on four O nearby. The Zn's 6 bonds to O, of 2.07 to 2.21 Å, change by between −0.11 and +0.04 Å.", "With the Fermi level at the valence-band top, the formation energy is 2.81 eV at a charge of 0. By these runs that charge is never stable.", "O₂ is taken as no richer than at 1000 K and 1 bar, and all else is at 0 K. With the Fermi level less than 1.51 eV below the conduction-band bottom its energy is below zero, so it would form until it had pushed the Fermi level back.", "With two or more holes, this defect may have a lower structure than the search found, since two O atoms can then bond, and not every pair was tried. So the values that this is likeliest to change aren't given, and the others are for the structures that were found."]}, "run_times": {"this_property": ["Our DFT code, r²SCAN single point, 5 runs: from 17 s (20 atoms, 36 k-points) to 56 s (80 atoms, 1 k-point) on 4 vCPUs, summing to 2.8 min.", "Our DFT code, HSE06 single point with band energies (20 atoms, 24 k-points, bands at 5 k-points): 2.1 min on 16 vCPUs (AMD EPYC).", "Our DFT code, r²SCAN single point with band energies, 2 runs (20 atoms, 72 k-points): 25 s (bands at 4 k-points) and 27 s (bands at 14 k-points) on 4 vCPUs.", "Our DFT code, r²SCAN DFPT Γ-point phonons, permittivity and Born charges with their ground state (20 atoms, 36 k-points, further k-points of its own for the field's response): 48 s on 16 vCPUs (AMD EPYC).", "pydefect, finite-size charge corrections, 19 runs: 2 to 4 s each on 4 vCPUs, summing to 44 s.", "Its runs, timed or not, include those on the perfect crystal, and any on an element, but not those behind its hull of competing phases."]}}